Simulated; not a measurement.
{"material": "amorphous Si₉₂P₈ oxide", "family": "silicate glasses and oxynitrides", "design": {"base": "Si", "second": "P", "second_percent": 8, "third": null, "third_percent": 0, "fourth": null, "fourth_percent": 0, "nitrogen": 0}, "nominal_atomic_percent": {"O": 67.11, "P": 2.63, "Si": 30.26}, "method": "One cell of this glass, which learned potentials quenched from the melt and DFT then relaxed. One cell's values scatter about the glass's. Springs kept the hot anions from pairing. So fast a quench leaves more disorder than a real glass has, and the composition may really crystallise or unmix. VASP then calculated the cells in r²SCAN+rVV10 at one k-point, without spin. A cell counts as relaxed if no force is over 0.15 eV/Å. A learned potential proposes how the ions follow a strain or a field, and directions in which it slides are pinned. That can leave one cell's modulus a fifth too high. The moduli are Voigt's averages, an upper bound. Neighbours are counted within 1.32 times the cation's usual distance to its three nearest anions, and their means are over the cations. The mean bond length averages each kind of bond's median. The formation energy is from the elements' crystals and molecules, whose runs had their own cutoff and k-meshes, with no correction. The electrons' responses are plain r²SCAN's. The spectrum is of independent electrons on a finer mesh, with the empty bands raised by HSE06's shift. Tauc's line is fitted where α is 30,000 to 200,000 per cm, and no gap is given where it ends well below the cells' lowest transitions. The index is at 633 nm, from ε∞ in a finite field, with that spectrum's dispersion.", "check_against_measurements": {"summary": "Against measurements on dense films and bulk glasses of oxides and oxynitrides, this method's mean error, and its root-mean-square error in a change, were: density 1% low and 5% (45 cases); Young's modulus 18% low and 21% (29 cases); index 1% high and 3% (34 cases); dielectric constant κ 3% low and 37% (76 cases); Tauc gap 13% low and 23% (31 cases, and 1 with no value). Over amorphous materials of all sorts, they were 1% high and 2% for 50 bond lengths, and 1% high and 13% for 53 coordination numbers. No formation energy or thermal conductivity was compared.", "properties": {"density": {"bar": "met", "least_change_taken_as_resolved": "12%"}, "Young's modulus": {"bar": "missed, with an error in a change of 21% (23% among films), against a bar of 11% and 64% for predicting no change", "least_change_taken_as_resolved": "26%"}, "refractive index": {"bar": "missed, with an error in a change of 4.1% among films, against a bar of 3.5% and 19% for predicting no change", "least_change_taken_as_resolved": "7%"}, "dielectric constant κ": {"bar": "missed, with an error in a change of 37% (45% among films), against a bar of 15% and 90% for predicting no change", "least_change_taken_as_resolved": "45%"}, "Tauc gap": {"bar": "missed, with an error in a change of 23%, against a bar of 9% and 39% for predicting no change", "least_change_taken_as_resolved": "26%"}, "mean bond length": {"bar": "missed, with an error in a change of 2.7% among films, against a bar of 2% and 22% for predicting no change", "least_change_taken_as_resolved": "4%"}, "mean coordination number": {"bar": "missed, with an error in a change of 13% (15% among films), against a bar of 10% and 69% for predicting no change", "least_change_taken_as_resolved": "17%"}}}, "atoms_in_the_cell": {"O": 68, "P": 4, "Si": 29}, "density_g_per_cm3": 2.191, "youngs_modulus_gpa": 53.206, "mean_coordination": 4.0, "mean_bond_length_angstrom": 1.61, "formation_energy_ev_per_atom": -2.885, "bulk_modulus_gpa": 20.146, "shear_modulus_gpa": 25.101, "failures": [], "structure_from_the_learned_potential": {"cubic_cell_side_angstrom": 11.584, "positions_angstrom": {"O": [[11.509, 8.312, 1.329], [11.578, 5.455, 4.122], [5.48, 3.943, 1.735], [1.238, 2.083, 7.634], [5.464, 10.648, 9.001], [3.556, 2.465, 0.715], [9.504, 4.796, 8.716], [9.042, 9.015, 4.506], [4.999, 8.546, 1.517], [6.549, 1.476, 6.927], [9.402, 9.943, 1.087], [0.713, 6.772, 10.968], [4.133, 7.303, 5.648], [2.855, 10.642, 8.96], [2.015, 4.002, 3.225], [9.255, 4.932, 5.234], [9.621, 2.674, 7.226], [1.009, 8.933, 9.619], [7.34, 3.396, 8.413], [1.62, 0.072, 5.919], [5.823, 1.329, 1.504], [7.502, 5.632, 1.435], [8.991, 11.331, 8.935], [9.969, 0.352, 11.346], [4.946, 9.152, 3.937], [0.358, 4.184, 9.092], [2.708, 9.501, 4.966], [4.777, 5.816, 8.739], [5.883, 8.169, 8.464], [10.006, 5.194, 1.571], [11.359, 5.066, 6.729], [10.516, 7.279, 5.718], [4.581, 7.49, 10.736], [7.776, 2.968, 1.017], [7.015, 3.813, 5.977], [5.101, 3.518, 7.444], [2.411, 2.521, 5.35], [7.459, 0.88, 10.935], [11.191, 6.802, 8.655], [2.41, 6.484, 3.968], [9.849, 9.462, 7.07], [2.763, 4.195, 8.182], [4.184, 0.906, 10.312], [9.302, 0.236, 6.334], [9.318, 2.284, 9.754], [10.283, 8.495, 10.567], [8.386, 0.488, 1.731], [3.251, 8.023, 8.561], [2.077, 2.488, 10.089], [2.537, 8.103, 0.793], [1.436, 9.33, 7.16], [4.08, 2.366, 3.306], [10.898, 0.154, 2.137], [4.039, 10.021, 11.208], [7.067, 7.246, 5.263], [11.35, 1.812, 5.484], [8.969, 7.448, 0.891], [7.364, 10.118, 7.277], [1.205, 6.009, 1.774], [8.889, 2.342, 4.768], [7.003, 8.316, 2.842], [11.58, 9.649, 5.063], [7.451, 4.038, 3.454], [4.96, 6.731, 3.233], [4.495, 3.507, 10.038], [8.913, 6.73, 3.255], [4.057, 4.632, 4.747], [4.855, 9.701, 6.571]], "P": [[8.955, 6.178, 1.799], [5.496, 8.154, 2.908], [9.775, 11.468, 1.265], [6.508, 2.918, 7.153]], "Si": [[10.246, 8.869, 5.595], [4.15, 8.912, 5.376], [7.99, 7.799, 4.164], [8.856, 10.705, 7.423], [1.12, 7.301, 0.851], [10.654, 5.707, 5.411], [1.341, 5.473, 3.27], [4.306, 4.296, 8.63], [1.401, 10.073, 5.734], [9.802, 1.711, 5.938], [3.144, 3.357, 4.188], [3.918, 6.222, 4.465], [4.721, 2.504, 1.828], [4.637, 7.369, 9.107], [7.078, 4.132, 1.905], [11.012, 5.238, 8.298], [5.931, 9.659, 7.8], [3.564, 2.338, 10.695], [2.171, 9.235, 8.564], [10.089, 8.574, 0.585], [4.152, 10.96, 9.876], [8.908, 0.781, 10.169], [1.258, 1.632, 6.075], [11.555, 7.74, 9.897], [7.326, 1.414, 0.887], [3.981, 8.529, 0.228], [8.968, 3.289, 8.551], [8.195, 3.8, 4.842], [1.584, 3.218, 8.726]]}}, "structure_relaxed_by_dft": {"cubic_cell_side_angstrom": 11.538, "positions_angstrom": {"O": [[11.495, 8.252, 1.348], [11.519, 5.395, 4.092], [5.425, 3.929, 1.714], [1.179, 2.097, 7.644], [5.467, 10.615, 8.959], [3.514, 2.417, 0.754], [9.409, 4.787, 8.665], [9.001, 8.983, 4.487], [4.998, 8.55, 1.505], [6.509, 1.424, 6.881], [9.42, 9.923, 1.18], [0.707, 6.763, 10.891], [4.092, 7.324, 5.611], [2.856, 10.605, 8.859], [2.018, 3.952, 3.235], [9.187, 4.913, 5.225], [9.554, 2.65, 7.195], [0.981, 8.934, 9.525], [7.274, 3.326, 8.391], [1.579, 0.072, 5.965], [5.807, 1.31, 1.528], [7.458, 5.632, 1.428], [8.974, 11.289, 8.887], [9.937, 0.319, 11.31], [4.984, 9.148, 3.912], [0.315, 4.207, 9.099], [2.72, 9.545, 4.86], [4.799, 5.766, 8.681], [5.879, 8.133, 8.386], [9.953, 5.158, 1.543], [11.298, 5.04, 6.711], [10.482, 7.242, 5.668], [4.654, 7.432, 10.699], [7.732, 2.973, 0.994], [6.951, 3.768, 5.966], [5.04, 3.431, 7.432], [2.419, 2.515, 5.386], [7.43, 0.857, 10.898], [11.078, 6.807, 8.614], [2.385, 6.452, 3.932], [9.846, 9.416, 7.045], [2.725, 4.194, 8.183], [4.149, 0.903, 10.271], [9.292, 0.222, 6.278], [9.289, 2.278, 9.733], [10.247, 8.515, 10.554], [8.375, 0.51, 1.74], [3.254, 7.968, 8.58], [2.031, 2.49, 10.091], [2.566, 8.013, 0.772], [1.507, 9.202, 7.057], [4.098, 2.345, 3.348], [10.893, 0.244, 2.141], [4.0, 9.953, 11.117], [7.002, 7.221, 5.213], [11.311, 1.841, 5.45], [8.948, 7.431, 0.907], [7.355, 10.075, 7.217], [1.206, 5.927, 1.733], [8.836, 2.332, 4.729], [7.003, 8.272, 2.799], [0.005, 9.614, 5.01], [7.383, 4.031, 3.438], [4.929, 6.731, 3.204], [4.457, 3.494, 10.035], [8.895, 6.685, 3.247], [4.05, 4.634, 4.752], [4.823, 9.709, 6.536]], "P": [[8.917, 6.149, 1.786], [5.496, 8.14, 2.882], [9.768, 11.455, 1.293], [6.449, 2.86, 7.129]], "Si": [[10.219, 8.831, 5.558], [4.139, 8.93, 5.322], [7.959, 7.76, 4.136], [8.843, 10.66, 7.379], [1.138, 7.237, 0.834], [10.602, 5.666, 5.38], [1.331, 5.415, 3.24], [4.277, 4.258, 8.612], [1.412, 10.036, 5.682], [9.763, 1.71, 5.894], [3.151, 3.339, 4.215], [3.895, 6.22, 4.445], [4.692, 2.476, 1.85], [4.664, 7.316, 9.067], [7.021, 4.13, 1.884], [10.923, 5.237, 8.274], [5.919, 9.633, 7.748], [3.521, 2.321, 10.684], [2.181, 9.183, 8.498], [10.073, 8.56, 0.623], [4.134, 10.918, 9.808], [8.882, 0.768, 10.136], [1.246, 1.642, 6.09], [11.489, 7.746, 9.842], [7.299, 1.41, 0.891], [3.999, 8.473, 0.208], [8.905, 3.265, 8.523], [8.126, 3.783, 4.824], [1.535, 3.229, 8.737]]}}, "run_times": ["melt and quench on the learned potential PET-MAD-S 1.6 (with VASP's single points, to correct its pressure), 6 runs (100 to 101 atoms): 3,804 to 4,743 s each on 4 vCPUs (AMD EPYC, Intel Xeon).", "r²SCAN+rVV10 relaxation in VASP, 6 runs (100 to 101 atoms): 264 to 509 s each on 16 vCPUs (AMD EPYC, Intel Xeon).", "r²SCAN response to a field in VASP, 4 runs (100 to 101 atoms): 1,006 to 1,829 s each on 16 vCPUs (AMD EPYC, Intel Xeon).", "r²SCAN response to a field in VASP (again, by damped steps, as the Born charges had missed their sum rule), 3 runs (100 to 101 atoms): 1,670 to 2,924 s each on 16 vCPUs (AMD EPYC).", "r²SCAN+rVV10 force constants in VASP, 4 runs (100 to 101 atoms): 435 to 717 s each on 16 vCPUs (AMD EPYC, Intel Xeon).", "r²SCAN+rVV10 elastic constants in VASP, 6 runs (100 to 101 atoms): 817 to 1,440 s each on 16 vCPUs (AMD EPYC).", "HSE06 levels in VASP, 4 runs (100 to 101 atoms): 117 to 159 s each on 16 vCPUs (AMD EPYC).", "r²SCAN optical spectrum in VASP, 4 runs (100 to 101 atoms): 419 to 1,061 s each on 16 vCPUs (AMD EPYC, Intel Xeon)."]}